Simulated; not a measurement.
{"formula": "Ca2NiTe4O10Cl2", "space_group": "P-1", "property": "electric field gradients and quadrupole couplings", "method": {"name": "r²SCAN+U (U = 2.4 eV on Ni)", "program": "our DFT code", "known_error": "In our tests on 74 crystals, none a known magnet or with a U, 83 quadrupole couplings lay typically 10% from the measured ones, but small ones can be far off, and in four salts with nearly degenerate d orbitals Fe's Mössbauer splittings were mostly 1.6 to 3 times too large."}, "notes": ["The gradients are for atoms at rest. Vzz is the tensor's principal value of largest size. A coupling is the size of eQVzz/h, for the isotope's tabulated quadrupole moment Q (Stone, IAEA, INDC(NDS)-0833, 2021). A site's number counts its element's sites in the structure's order.", "Spin–orbit coupling is left out, which can move the gradients at and beside Te. In our tests it moved some heavy elements' by next to nothing, and Bi's in Bi₂Se₃ by over half.", "The gradient at Ni is less sure than the known error says. In our repeats of gradients over 0.3 × 10²¹ V/m² that passed our other checks, our DFT code's and VASP's sizes differed by over a quarter at 17 of 48 sites of Ni and 12 of 44 of Ir, against 4% of all others.", "The gradients are those of the magnetic state, whose order, uneven filling of the orbitals or slight distortion can give a site a gradient or an asymmetry that the structure's symmetry forbids. Where it makes a site's atoms differ, the largest is given. An NQR line leaves out the hyperfine field of that order, which would split it.", "The remaining notes are on the crystal's structure and ground state.", "In our tests on oxides of divalent Mn or Ni, the gap in r²SCAN with a U was mostly too narrow, by up to 1.8 eV.", "r²SCAN+U can choose the wrong magnetic order, or give one to a crystal that really has none."], "caution": "The crystal's structure or ground state is in some doubt; see the notes after the results.", "values": {"sites": {"Ca": {"Vzz_1e21_V_per_m2": 2.85, "asymmetry": 0.74, "isotope": "43Ca", "quadrupole_coupling_size_MHz": 2.81, "highest_NQR_line_MHz": 0.567}, "Ni": {"Vzz_1e21_V_per_m2": 6.58, "asymmetry": 0.73, "isotope": "61Ni", "quadrupole_coupling_size_MHz": 25.8, "highest_NQR_line_MHz": 14.0}, "Te1": {"Vzz_1e21_V_per_m2": -48.9, "asymmetry": 0.5}, "Te2": {"Vzz_1e21_V_per_m2": -54.6, "asymmetry": 0.51}, "Cl": {"Vzz_1e21_V_per_m2": 5.31, "asymmetry": 0.53, "Vzz_axis": "towards a neighbouring Ni", "isotope": "35Cl", "quadrupole_coupling_size_MHz": 10.5, "highest_NQR_line_MHz": 5.48}, "O1": {"Vzz_1e21_V_per_m2": 11.3, "asymmetry": 0.41, "isotope": "17O", "quadrupole_coupling_size_MHz": 6.99, "highest_NQR_line_MHz": 2.04}, "O2": {"Vzz_1e21_V_per_m2": 11.8, "asymmetry": 0.06, "isotope": "17O", "quadrupole_coupling_size_MHz": 7.28, "highest_NQR_line_MHz": 2.18}, "O3": {"Vzz_1e21_V_per_m2": 10.5, "asymmetry": 0.68, "isotope": "17O", "quadrupole_coupling_size_MHz": 6.51, "highest_NQR_line_MHz": 1.81}, "O4": {"Vzz_1e21_V_per_m2": 9.87, "asymmetry": 0.22, "isotope": "17O", "quadrupole_coupling_size_MHz": 6.11, "highest_NQR_line_MHz": 1.81}, "O5": {"Vzz_1e21_V_per_m2": 9.28, "asymmetry": 0.76, "isotope": "17O", "quadrupole_coupling_size_MHz": 5.74, "highest_NQR_line_MHz": 1.58}}}, "structure": {"cell": {"a": 5.497, "b": 7.191, "c": 8.737, "alpha": 70.41, "beta": 79.45, "gamma": 77.47}, "sites": [["Ca", "2i", 0.1688, 0.0995, 0.6052], ["Ni", "1a", 0, 0, 0], ["Te", "2i", 0.3903, 0.1811, 0.1095], ["Te", "2i", 0.3895, 0.5856, 0.6484], ["Cl", "2i", 0.1125, 0.6372, 0.1437], ["O", "2i", 0.1117, 0.0556, 0.1849], ["O", "2i", 0.1669, 0.7972, 0.5394], ["O", "2i", 0.3321, 0.3991, 0.5246], ["O", "2i", 0.3501, 0.0438, 0.8728], ["O", "2i", 0.4503, 0.1797, 0.3236]], "relaxed_in": "r²SCAN+U (U = 2.4 eV on Ni)", "starting_structure": "a calculated one from the Open Quantum Materials Database"}, "ground_state": {"method": "r²SCAN+U", "program": "our DFT code", "energy_above_hull_meV_per_atom": 0, "magnetic_order": "ferromagnetic", "kind_of_order_is_decided_in_this_method": false}, "notes_on_the_results": {"notes": ["By Löwdin's projections, Cl's p orbital along the axis of Vzz holds 1.83 electrons, and the two across it 1.91 each on average. These counts move charge from anions to cations, so they compare only between sites with like neighbours, and to about 0.03 electron. In our tests an imbalance of under 0.2 electron followed the gradient poorly.", "The remaining notes are on the crystal's structure and ground state.", "The magnetic order is undecided, since the lowest states are too close to rank with confidence.", "The gap depends on the order: in r²SCAN+U and on the same k-points, another state, with opposed spins and no net moment, has a gap that is 0.14 eV wider."]}, "run_times": {"this_property": ["Our DFT code, r²SCAN+U single point with electric field gradients (19 atoms, 120 k-points, spin-polarised): 58 s on 16 vCPUs (AMD EPYC).", "Our DFT code, r²SCAN+U single point (19 atoms, 120 k-points, spin-polarised): 60 s on 16 vCPUs (AMD EPYC).", "Together these used 31 vCPU-minutes."]}}